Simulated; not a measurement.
{"formula": "Cs2TlCa2Cl7", "space_group": "I4/mmm", "property": "refractive index and optical absorption", "method": {"name": "r²SCAN with spin–orbit coupling, by independent particles, with the shift that would give HSE06's gap without the coupling, and without excitons, local fields or phonons", "program": "dft", "known_error": "In our tests it missed 15 measured gaps of compounds of Tl, Pb or Bi by 0.4 eV on average, mostly too low, and eight refractive indices were 4% too high."}, "notes": ["Each transition is smeared by 0.1 eV, which limits how well an onset is placed.", "In our tests on five halides of Tl or Pb, HSE06's gap with the coupling was 0.4 to 1.0 eV narrower than the measured one.", "The remaining notes are on the crystal's structure and ground state.", "Without spin–orbit coupling, the gap in r²SCAN+rVV10 of a halide of Tl or Pb is typically about 10% too narrow.", "With spin–orbit coupling a gap in r²SCAN+rVV10 is usually too narrow, so it needn't be nearer the real one than the gap without."], "structure": {"cell": {"a": 5.316, "c": 27.528}, "sites": [["Cs", "4e", 0, 0, 0.1814], ["Tl", "2a", 0, 0, 0], ["Ca", "4e", 0, 0, 0.403], ["Cl", "2b", 0, 0, 0.5], ["Cl", "4e", 0, 0, 0.3053], ["Cl", "8g", 0, 0.5, 0.0917]], "relaxed_in": "r²SCAN+rVV10", "starting_structure": "a calculated one from the Alexandria database"}, "values": {"refractive_index_at_long_wavelengths": 1.69, "electronic_permittivity": 2.87, "refractive_index_at_589_nm": 1.72, "birefringence_at_long_wavelengths": 0.004, "birefringence_at_589_nm": 0.004, "abbe_number": 36, "onset_of_direct_absorption_at_1_per_μm_eV": 5.27, "onset_above_band_gap_eV": 0.03, "onset_of_direct_absorption_at_10_per_μm_eV": 5.57, "direct_absorption_at_589_nm_per_μm": 0, "efficiency_of_an_ideal_solar_cell_0.5_μm_thick_by_direct_absorption_percent": 0.0}, "ground_state": {"method": "r²SCAN+rVV10", "program": "dft", "energy_above_hull_meV_per_atom": 44, "magnetic_order": "none"}, "notes_on_the_results": {"notes": ["Every transition is moved up by 0.74 eV, which without the coupling would make the least direct gap 5.92 eV, as in HSE06. The coupling narrows r²SCAN's least direct gap by 0.65 eV, to 4.53 eV, which the shift makes 5.27 eV. It narrows r²SCAN's band gap by 0.55 eV, and the same change turns the 5.80 eV in HSE06 into 5.24 eV.", "Some polarisation reaches 1 per μm at 5.27 eV, and at 5.45 eV all of them do, a spread of 0.18 eV. By axis, it is first reached at 5.27 eV across c and 5.45 eV along c.", "Up to 12 eV, the mean ε₂, smoothed by 0.1 eV, has peaks of 1.6 at 5.8 eV, 3.7 at 7.8 eV and 3.5 at 10.3 eV.", "Without the coupling, by the same functional and shift, absorption would reach 1 per μm at 5.92 eV, which is 0.12 eV above its band gap of 5.80 eV; the spread between polarisations would be 0.16 eV; the index at 589 nm would be 1.71; the Abbe number would be 38.5; a film's efficiency would be 0.0%."]}, "run_times": {"this_property": ["r²SCAN single point, 2 runs (12 atoms): 10 s (25 k-points) and 11 s (100 k-points) on 4 vCPUs (Intel Xeon).", "r²SCAN single point with band energies, 2 runs (12 atoms, 25 k-points): 10 s (bands at 20 k-points) and 22 s (bands at 30 k-points) on 4 vCPUs.", "HSE06 single point with band energies (12 atoms, 25 k-points, bands at 5 k-points): 11 s on 16 vCPUs (AMD EPYC).", "r²SCAN+SOC single point with band energies (12 atoms, 25 k-points, with a search for the band edges over many further k-points): 39 s on 16 vCPUs (Intel Xeon).", "r²SCAN+SOC single point with independent-particle optics (12 atoms, 49 k-points, 3,136-point k-mesh for the optics, 256 bands): 18 min on 16 vCPUs (Intel Xeon).", "r²SCAN single point with independent-particle optics (12 atoms, 49 k-points, 3,136-point k-mesh for the optics, 128 bands): 61 s on 16 vCPUs (Intel Xeon).", "r²SCAN single point with independent-particle optics (12 atoms, 49 k-points, 128 bands, k·p interpolation between the k-points): 46 s on 4 vCPUs (AMD EPYC).", "Together these used 5.3 vCPU-hours."]}}